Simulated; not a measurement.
{"formula": "RuAl3", "space_group": "P4_2/mnm", "property": "Mössbauer parameters", "of": {"nucleus": "99Ru"}, "method": {"name": "r²SCAN", "program": "dft", "known_error": "In our tests its isomer shifts missed 11 measured ones by 0.06 mm/s on average, of a range of 1.9."}, "notes": ["The parameters are for atoms at rest. Velocities are for the γ ray of 89.4 keV. The coupling is eQVzz, for the excited level's tabulated quadrupole moment Q of +231 mb (Stone, IAEA, INDC(NDS)-0833, 2021).", "The isomer shift is against Ru metal, from the density at the nucleus by a straight line that is fitted to the measured shifts of 11 sites. Four of those are complex ions, which we calculated in salts of our own choice. We haven't compared this nucleus's calculated couplings with measured ones.", "Where the asymmetry is near 1, the signs and Vzz's axis say little.", "The remaining notes are on the crystal's structure and ground state.", "In an intermetallic compound, boride, carbide or silicide of a transition metal, the gap in r²SCAN can be too wide as well as too narrow."], "values": {"sites": {"Ru": {"isomer_shift_mm_per_s": -0.19, "quadrupole_coupling_mm_per_s": -0.2, "Vzz_1e21_V_per_m2": -2.6, "asymmetry": 0.86, "Vzz_axis": "at right angles to c"}}}, "structure": {"cell": {"a": 6.493, "c": 6.549}, "sites": [["Ru", "4f", 0.1578, 0.1578, 0], ["Al", "4c", 0, 0.5, 0], ["Al", "8j", 0.3446, 0.3446, 0.2655]], "relaxed_in": "r²SCAN", "starting_structure": "a calculated one from the Alexandria database"}, "ground_state": {"method": "r²SCAN", "program": "dft", "energy_above_hull_meV_per_atom": 79, "magnetic_order": "none"}, "notes_on_the_results": {"notes": ["By Löwdin's projections, Ru's d orbitals hold 7.71 electrons, and dxy + dx²−y² − (dxz + dyz)/2 − dz² is −0.01, with z along the axis of Vzz. These counts move charge from anions to cations, so they compare only between sites with like neighbours, and to about 0.03 electron. A positive imbalance makes Vzz more positive, but uneven p orbitals, which aren't counted, often outweigh it."]}, "run_times": {"this_property": ["r²SCAN single point with electric field gradients (16 atoms, 128 k-points): 11 s on 4 vCPUs (AMD EPYC).", "r²SCAN single point (16 atoms, 128 k-points): 11 s on 4 vCPUs (AMD EPYC).", "Together these used 88 vCPU-seconds."]}}